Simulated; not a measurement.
{"formula": "InAl3As4", "space_group": "P-43m", "property": "Seebeck coefficient against doping and temperature", "of": {"carriers": "holes"}, "method": {"name": "Boltzmann equation at a constant relaxation time, on HSE06's bands with spin–orbit coupling, as our own script fitted them to its levels and r²SCAN's", "program": "The DFT code and BoltzTraP2 26.3.1"}, "notes": ["BoltzTraP2 interpolated the bands from 142 k-points that symmetry leaves distinct, and misses further points near the edges by about 2 meV.", "Each mass is that of one parabolic band with as many holes and the same conductivity or Seebeck coefficient.", "While one sign of carrier conducts, the coefficient depends on how the relaxation time changes with energy, and not on its length. The second set of values has scattering in proportion to the density of states, which in doped crystals missed measurements by more, nearly always falling short, and sometimes had the wrong sign.", "Doping only moves the Fermi level in the static crystal's bands, which is crude at 10²¹ per cm³. Phonon drag and polarons are left out, and whether the crystal can be so doped or so heated isn't calculated.", "The remaining notes are on the crystal's structure and ground state.", "The gap in r²SCAN is typically 20 to 30% too narrow, by our tests."], "caution": "Some of these results are doubtful; see the notes after them.", "structure": {"cell": {"a": 5.78}, "sites": [["In", "1a", 0, 0, 0], ["Al", "3c", 0, 0.5, 0.5], ["As", "4e", 0.2606, 0.2606, 0.2606]], "relaxed_in": "r²SCAN", "starting_structure": "an ordered model of a disordered alloy, made by putting other elements into a structure from the Materials Project or the Crystallography Open Database and relaxing it with the learned potential PET-OMat"}, "values": {"net_doping_per_cm3": [1e+18, 1e+19, 1e+20, 1e+21], "seebeck_coefficient_microvolt_per_K": {"300 K": [501, 306, 136, 48], "600 K": [610, 413, 227, 93], "900 K": [679, 481, 289, 132]}, "seebeck_coefficient_with_scattering_by_density_of_states_microvolt_per_K": {"300 K": [438, 245, 85, 23], "600 K": [537, 341, 159, 48], "900 K": [600, 402, 213, 74]}, "conductivity_over_relaxation_time_1e18_per_ohm_m_s": {"300 K": [0.046, 0.46, 4.4, 41], "600 K": [0.044, 0.44, 4.3, 41], "900 K": [0.042, 0.42, 4.2, 40]}, "fermi_level_below_the_valence_band_top_eV": {"300 K": [-0.08, -0.02, 0.07, 0.27], "600 K": [-0.23, -0.11, 0.03, 0.26], "900 K": [-0.4, -0.22, -0.03, 0.24]}, "conductivity_mass_in_electron_masses": {"300 K": [0.61, 0.61, 0.63, 0.69], "600 K": [0.64, 0.64, 0.65, 0.69], "900 K": [0.67, 0.67, 0.67, 0.7]}, "seebeck_mass_in_electron_masses": {"300 K": [1.1, 1.1, 1.2, 1.6], "600 K": [1.2, 1.2, 1.3, 1.6], "900 K": [1.4, 1.4, 1.4, 1.7]}, "highest_power_factor_over_relaxation_time_1e10_W_per_m_K2_s": {"300 K": 9.2, "600 K": 35, "900 K": 70}, "doping_at_that_power_factor_per_cm3": {"300 K": 1e+21, "600 K": 1e+21, "900 K": 1e+21}, "seebeck_coefficient_at_that_power_factor_microvolt_per_K": {"300 K": 48, "600 K": 93, "900 K": 132}, "with_a_coefficient_of_at_least_100_microvolt_per_K": {"highest_power_factor_over_relaxation_time_1e10_W_per_m_K2_s": {"300 K": 8.8, "600 K": 34}, "doping_at_that_power_factor_per_cm3": {"300 K": 2e+20, "600 K": 8e+20}, "seebeck_coefficient_at_that_power_factor_microvolt_per_K": {"300 K": 101, "600 K": 101}}, "gap_of_these_bands_eV": 2.04}, "ground_state": {"method": "r²SCAN", "program": "dft", "energy_above_hull_meV_per_atom": 11, "magnetic_order": "none"}, "notes_on_the_results": {"notes": ["The bands are r²SCAN's, corrected by a fit to HSE06's own levels at 42 k-points. Near the edges the fit misses a point that is left out of it by about 4 meV, on average.", "The bands have a gap of 2.04 eV, against a gap of 1.77 eV in r²SCAN with spin–orbit coupling.", "Within 0.3 eV of their top, the valence bands have maxima at Γ (one valley, shared by 2 bands).", "The highest power factor is sought among the dopings of 10¹⁷ to 10²¹ per cm³ that give the coefficient the carriers' own sign, and leave the Fermi level within 0.5 eV of the gap. At 300, 600 and 900 K it is still rising at one of those limits. At 300 and 600 K its coefficient is under 100 μV/K in size, so the carriers' own conduction of heat would leave a poor thermoelectric."], "on_the_method": {"known_error": "In our only tests with gaps over 1 eV in r²SCAN, on three oxides and TiCoSb, whose gaps reach 2.2 eV, it fell short of all 14 measured coefficients, typically by a third."}}, "run_times": {"this_property": ["r²SCAN+SOC single point with band energies, 3 runs (8 atoms, 54 k-points): from 12 s (bands at 2 k-points) to 23 s (bands at 19 k-points) on 4 vCPUs, summing to 49 s.", "r²SCAN+SOC single point with band energies, 2 runs (8 atoms, 54 k-points): 17 s (bands at 67 k-points) and 19 s (bands at 82 k-points) on 16 vCPUs (AMD EPYC).", "Gaussian-process model of a hybrid's correction to the bands, 3 runs: 2 s each on 4 vCPUs (AMD EPYC), summing to 6 s.", "HSE06+SOC single point with band energies, 2 runs (8 atoms, 3×3×3 k-mesh, light settings): 2.4 min (bands at 21 k-points) and 2.9 min (bands at 17 k-points) on 16 vCPUs (AMD EPYC).", "BoltzTraP2, band interpolation and Boltzmann transport (8 atoms, 24 bands, 142 irreducible k-points): 12 s on 4 vCPUs (AMD EPYC).", "BoltzTraP2, band interpolation and search for valleys (8 atoms, 24 bands, 142 irreducible k-points): 12 s on 4 vCPUs (AMD EPYC).", "Together these used 1.7 vCPU-hours."]}}